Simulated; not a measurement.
{"step": "N2H4* + Br* → NH2NH* + HBr*", "face": "TiN(100)", "about": "Part of a network of reactions for the thermal atomic layer deposition of TiN on itself. The slab was cut from the crystal at rev-vdW-DF2's lattice (a = 4.230 Å), and is 6.4 Å thick, with its lowest 50% of atoms held and N and Ti outermost. In rev-vdW-DF2 it had the lowest surface energy of 6 endings with the film's own formula, of 6 low-index faces that aren't polar, each in its smallest cell. In rev-vdW-DF2's tests of this slab with Cl, CO and an adatom, a finer k-mesh than the energies' moved an energy of adsorption by up to 0.03 eV (1.4%), a wider cell (where the site was the same) by 0.010 eV (0.5%), and more held layers by 0.12 eV (6.2%), where the percentages are of those energies' mean size. Its low work function can bring the program's warning of density in the vacuum, but 7.5 Å more vacuum moved the energies of NH₃, NH₂ and Br by under 0.001 eV (0.1% of their binding). Vibrations are taken on a rigid slab, so by the reduced mass the stretch of a bond to one of its N, other than H's, can be a quarter or more too low.", "method": "Plane-wave PAW DFT in our DFT code. rev-vdW-DF2 made the structures and vibrations, from starts that learned potentials proposed, and r²SCAN+rVV10, optB88-vdW and RPBE are single points on those structures. optB88-vdW is close kin to rev-vdW-DF2, so their agreement shows little, and RPBE has no dispersion, so it binds large fragments too weakly. A star marks what is adsorbed. Each fragment is alone in its cell on a clean face, where a film that grows is crowded and rough. Energies are electronic, with no zero-point energy unless they say so. The slab is Ti48N48, with its lowest 48 atoms held, in a cell of 1.07 nm² by 22.5 Å, with a dipole correction. Its k-mesh is 2×2 shifted for structures and 3×3 for energies, which are extrapolated from a Gaussian smearing of 0.2 eV. Each energy had a search for lower electronic states. rev-vdW-DF2's also tested for a magnet, and the other methods have spin only where it found one. Wavenumbers are with the slab held still, so by the reduced mass the stretch of a bond to one of its atoms is too low, by up to about half where that atom is much the lighter. Reactants and products are each at their lowest found, and apart, from runs that aren't among those timed here. Atoms count as bonded within 1.22 times the sum of their covalent radii plus 0.1 Å, and hollows of different stacking aren't told apart.", "search": "The learned potential PET-MAD began 36 scans and 80 guesses with the bonds half made, and refined the lowest. DFT tried 1 of the lowest paths, and a lower one may exist. Moves between sites and conformers are taken to be faster than the step. One calculator jumped between all these structures, which is the likely cause of any warning on its trajectory's energy.", "known_errors": ["Against 15 barriers of small molecules on Ru, Rh, Ir and NiAl, derived from measurements (three are those of functionals that match molecular beams, one of them RPBE), the mean absolute error was 0.41 eV (46% of the mean size) in rev-vdW-DF2, 0.50 (55%) in r²SCAN+rVV10, 0.35 (39%) in optB88-vdW and 0.16 (18%) in RPBE. On average rev-vdW-DF2 put the 7 from the gas 0.56 eV (77%) too low, the 5 splittings on the surface 0.29 eV (31%) too low and the 3 recombinations 0.28 eV (22%) too high. In rev-vdW-DF2, 29 differences between them of over 0.2 eV (0.87 on average) were 58% off, and 86% had the right sign. So rev-vdW-DF2 missed our pass mark (0.2 eV and 25%, with differences under 50% off and 85% right in sign). RPBE met it. Trends between faces are barely tested. No measured case had a halogen, a precursor or a large ligand, or was on Mo or a silicide.", "A random 162 steps were searched again on PET-MAD alone, about three times as hard and from another seed. In rev-vdW-DF2 its top was over 0.1 eV lower (about 14% of a typical barrier) in 24, and that much higher in 11. Only 10 of the lower ones were converged saddles that lead to the products, and those were at most 0.5 eV lower.", "As a test of the program alone, VASP made r²SCAN+rVV10 single points on the same structures for 1099 steps of smaller fragments without spin. Its barriers differed from our DFT code's by a mean 0.004 eV (0.6% of their mean size), and by at most 0.03."], "outcome": "On the lowest proposed path DFT couldn't converge this step's saddle, so the barrier is only an estimate, which may be too high or too low. The top is no stationary point: DFT relaxed it with its reacting coordinates held where PET-MAD's path was highest, and with springs on any other bond within the adsorbate that was about to part. ", "in_rev-vdW-DF2": {"apart": {"N2H4*": "N to 1 Ti (×2)", "Br*": "Br to 1 Ti", "NH2NH*": "N to 1 Ti (×2)"}, "at_the_top": {"bonds_to_the_slab_Å": {"N1–Ti(s)": [2.34], "N4–Ti(s)": [2.07], "Br7–Ti(s)": [3.02]}, "own_bonds_Å": {"N1–H2": 1.03, "N1–H3": 1.03, "N1–N4": 1.46, "N4–H5": 1.03, "H6–Br7": 1.43}, "bader_charge_e": -0.57, "bader_charges_e": {"N1": -0.72, "H2": 0.33, "H3": 0.34, "N4": -0.8, "H5": 0.3, "H6": 0.15, "Br7": -0.18}, "work_function_eV": {"clean": 3.17, "with_it": 2.86}, "d_band_centre_of_the_bonded_atoms_when_clean_eV": 0.79, "largest_move_of_a_slab_atom_Å": 0.21, "wavenumbers_cm-1": "433i 98i 37 51 105 133 191 218 329 370 448 474 883 1088 1173 1345 1557 2488 3265 3335 3356", "structure_Å": "N1 0.00 0.00 2.12; H2 0.76 0.54 2.56; H3 -0.18 -0.80 2.74; N4 -1.21 0.81 2.03; H5 -1.13 1.59 2.69; H6 -3.23 -0.44 3.25; Br7 -3.71 -1.73 2.88; Ti(s) 0.65 -0.56 -0.05; Ti(s) -1.81 1.08 0.06; Ti(s) -3.48 -1.42 -0.12"}}, "notes": ["HBr* has no energy, as it relaxed to Br* + H*."], "doubts": ["Some of these results are doubtful; see the notes after them."], "notes_on_the_results": {"doubts": ["No minimum was found for HBr on this face, so the barrier leaves out the products. With HBr as a gas they lie 1.94 eV above the reactants in rev-vdW-DF2, and 0.43 eV above this top, so freeing it takes at least that much more.", "The minimum just before the top, with the reactants side by side, lies 0.55 eV below them apart, so the barrier from there is that much higher."]}, "run_times": ["a search for a fragment's poses with the learned potential PET-MAD (102 atoms): 318 s on 16 vCPUs (Intel Xeon).", "a search for a step's saddles with the learned potential PET-MAD (103 atoms): 1,495 s on 16 vCPUs (AMD EPYC).", "rev-vdW-DF2 search for a saddle and its ends in our DFT code, with the learned potential PET-MAD choosing the steps (103 atoms): 6,266 s on 16 vCPUs (Intel Xeon).", "rev-vdW-DF2 relaxation of a slab in our DFT code (96 atoms): 72 s on 16 vCPUs (Intel Xeon).", "rev-vdW-DF2 single point on a slab in our DFT code, with a search for lower electronic states, 3 runs (96 to 103 atoms): 50 to 317 s each on 16 vCPUs (AMD EPYC, Intel Xeon).", "r²SCAN+rVV10 single point on a slab in our DFT code, with a search for lower electronic states, 2 runs (96 to 103 atoms): 131 to 189 s each on 16 vCPUs (AMD EPYC).", "optB88-vdW single point on a slab in our DFT code, with a search for lower electronic states, 2 runs (96 to 103 atoms): 105 s each on 16 vCPUs (Intel Xeon).", "RPBE single point on a slab in our DFT code, with a search for lower electronic states, 2 runs (96 to 103 atoms): 43 to 47 s each on 16 vCPUs (AMD EPYC, Intel Xeon).", "rev-vdW-DF2 force constants of an adsorbate by finite differences in our DFT code, 2 runs (103 atoms): 347 to 413 s each on 16 vCPUs (AMD EPYC, Intel Xeon)."]}